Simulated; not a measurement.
{"formula": "TiRh6Ga", "space_group": "P4/mmm", "property": "plasma frequency and Fermi velocity", "method": {"name": "r²SCAN", "program": "The DFT code and BoltzTraP2 26.3.1", "known_error": "In our tests on 28 metals, its plasma frequencies missed the measured ones by 13% in the median and were mostly too high, most of all in the magnets Fe and FeSn, at 1.7 and 2.6 times the measured."}, "notes": ["BoltzTraP2 interpolated the bands from 2873 irreducible k-points. The sums over the Fermi surface are at 300 K, without spin–orbit coupling. The plasma frequency is Drude's, unscreened. All electrons are taken to have one mean free path λ, which isn't calculated. Correlations that make electrons heavier are left out."], "structure": {"cell": {"a": 5.396, "c": 3.808}, "sites": [["Ti", "1a", 0, 0, 0], ["Rh", "2f", 0, 0.5, 0], ["Rh", "4k", 0.2512, 0.2512, 0.5], ["Ga", "1c", 0.5, 0.5, 0]], "relaxed_in": "r²SCAN", "starting_structure": "a calculated one from the Alexandria database"}, "values": {"plasma_frequency_eV": 4.29, "rms_fermi_velocity_1e5_m_per_s": 3.48, "resistivity_times_mean_free_path_1e-16_ohm_m2": 10.5, "lowest_plasma_frequency_eV": 4.19, "highest_plasma_frequency_eV": 4.49, "resistivity_times_mean_free_path_along_best_axis_1e-16_ohm_m2": 9.51, "resistivity_times_mean_free_path_along_worst_axis_1e-16_ohm_m2": 11.0}, "ground_state": {"method": "r²SCAN", "program": "dft", "energy_above_hull_meV_per_atom": 21, "magnetic_order": "none"}, "notes_on_the_results": {"notes": ["The plasma frequency is 4.19 eV in the ab plane and 4.49 along c, with a root mean square of 4.29. On their own k-mesh, these sums have 0.81 states per eV and atom at the Fermi level.", "The resistivity times λ is 11.0 × 10⁻¹⁶ Ω m² in the ab plane and 9.51 along c, with a harmonic mean of 10.5."]}, "run_times": {"this_property": ["r²SCAN single point with band energies, 2 runs (8 atoms, 384 k-points): 15 s (bands at 80 k-points) and 15 s (bands at 180 k-points) on 4 vCPUs (AMD EPYC).", "r²SCAN single point with band energies, 9 runs (8 atoms, 384 k-points): from 9 s (bands at 441 k-points) to 17 s (bands at 1,125 k-points) on 16 vCPUs (AMD EPYC), summing to 1.9 min.", "BoltzTraP2, band interpolation and Boltzmann transport, 5 runs (8 atoms, 9 bands): from 5 s (80 irreducible k-points) to 75 s (2,873 irreducible k-points) on 4 vCPUs (AMD EPYC), summing to 1.7 min.", "Together these used 40 vCPU-minutes."]}}